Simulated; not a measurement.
{"fragment": "Ir(CH2CCH2)(CO)3", "formula": "IrC6H4O3", "face": "Ir(211)", "about": "Part of a network of reactions for the thermal atomic layer deposition of Ir on itself. The slab was cut from the crystal at rev-vdW-DF2's lattice (a = 3.859 Å), and is 8.5 Å thick, with its lowest 50% of atoms held. It has (111) terraces three atoms wide, between (100) steps. In rev-vdW-DF2's tests of this slab with Cl, CO and an adatom, a finer k-mesh than the energies' moved an energy of adsorption by up to 0.008 eV (0.4%), a wider cell (where the site was the same) by 0.009 eV (0.5%), and more held layers by 0.02 eV (1.2%), where the percentages are of those energies' mean size.", "method": "Plane-wave PAW DFT. rev-vdW-DF2 made the structures and vibrations, from starts that learned potentials proposed, and r²SCAN+rVV10, optB88-vdW and RPBE are single points on those structures. optB88-vdW is close kin to rev-vdW-DF2, so their agreement shows little, and RPBE has no dispersion, so it binds large fragments too weakly. A star marks what is adsorbed. Each fragment is alone in its cell on a clean face, where a film that grows is crowded and rough. Energies are electronic, with no zero-point energy unless they say so. The slab is Ir120, with its lowest 60 atoms held, in a cell of 1.82 nm² by 27.5 Å, with a dipole correction. Its k-mesh is 2×2 shifted for structures and 2×2 shifted for energies, which are extrapolated from a Gaussian smearing of 0.2 eV. Each energy had a search for lower electronic states. rev-vdW-DF2's also tested for a magnet, and the other methods have spin only where it found one. Free molecules and solids were relaxed in rev-vdW-DF2 too, in cells and meshes of their own, and each method has one cutoff for them and the slab. Atoms count as bonded within 1.22 times the sum of their covalent radii plus 0.1 Å, and hollows of different stacking aren't told apart. Wavenumbers are with the slab held still, so by the reduced mass the stretch of a bond to one of its atoms is too low, by up to about half where that atom is much the lighter.", "search": "The learned potential PET-MAD relaxed 112 starts, which were made by docking it at random sites. It then tried 96 changes to the lowest. Another learned potential relaxed 144 more starts. DFT relaxed 5 of the proposed structures. Its state came from none of those searches' starts, but from a second search or a saddle's descent.", "known_errors": ["Against 9 binding energies of H, O and small molecules on Ru, Rh and Ir, derived from measurements, the mean absolute error was 0.33 eV (29% of the mean size) in rev-vdW-DF2, 0.49 (43%) in r²SCAN+rVV10, 0.33 (29%) in optB88-vdW and 0.29 (25%) in RPBE. In rev-vdW-DF2, all of them were too strong. RPBE's error is mostly that of NH₃ and two alkanes, which it binds too weakly or not at all. In rev-vdW-DF2, 7 differences between them of over 0.2 eV (0.61 on average) were 25% off, and 100% had the right sign. So rev-vdW-DF2 missed our pass mark (0.2 eV and 25%, with differences under 50% off and 85% right in sign). Trends between faces are barely tested. No measured case had a halogen, a precursor or a large ligand, or was on Mo or a compound.", "In all 26 whole reactions that were checked against tabulated enthalpies (of metal halides, carbonyls and RuO₄), all four methods put the way from the gaseous precursor to the film too far uphill, by a mean 1.6 to 1.9 eV a molecule (47% to 57% of the mean size). Their spread doesn't show this error, and how it's shared among the steps is unknown.", "A random 75 early fragments were searched again, about three times as hard and from another seed. In rev-vdW-DF2 that found a state over 0.1 eV lower (3% of a mean formation energy) in 6 of them, by at most 0.8 eV. The larger ones among them had had about 50 to 65 starts on PET-MAD, where later ones have 112."], "first_starts_that_became_something_else_on_PET-MAD": {"Ir(CH2CCH2)(CO)2* + CO*": 65, "Ir(CH2CCH2)(CO)* + 2 CO*": 20, "Ir(CO)2* + CH2CCH2* + CO*": 3, "Ir(CH2C(CH2)OC)(CO)2*": 1, "others": 1}, "formation_energy_eV": {"reaction": "Ir(solid) + 6 CH4(g) + 3 H2O(g) → Ir(CH2CCH2)(CO)3* + 13 H2(g)", "rev-vdW-DF2": 5.37, "r²SCAN+rVV10": 5.9, "optB88-vdW": 5.16, "RPBE": 7.7, "range": "2.54 eV, 42% of their mean size (0.74 eV without RPBE)", "signs": "agree"}, "in_rev-vdW-DF2": {"bonded": "Ir to 4 Ir; C to 1 Ir (×5)", "bonds_to_the_slab_Å": {"Ir1–Ir(s)": [2.73, 2.84, 2.85, 3.05], "C2–Ir(s)": [2.15], "C5–Ir(s)": [2.16], "C6–Ir(s)": [2.1], "C9–Ir(s)": [1.92], "C13–Ir(s)": [2.02]}, "own_bonds_Å": {"Ir1–C5": 2.11, "C2–C5": 1.44, "C5–C6": 1.47, "Ir1–C9": 2.29, "C9–O10": 1.18, "Ir1–C11": 1.87, "C11–O12": 1.15, "Ir1–C13": 2.07, "C13–O14": 1.19}, "bader_charge_e": -0.35, "bader_charges_e": {"Ir1": 0.47, "C2": -0.1, "C5": -0.21, "C6": -0.12, "C9": 0.84, "O10": -1.09, "C11": 1.01, "O12": -1.08, "C13": 0.82, "O14": -1.09}, "work_function_eV": {"clean": 5.53, "with_it": 5.47}, "d_band_centre_of_the_bonded_atoms_when_clean_eV": -2.13, "largest_move_of_a_slab_atom_Å": 0.28, "wavenumbers_cm-1": "26 51 57 69 80 91 112 140 169 247 272 298 308 366 402 429 432 450 458 475 480 501 525 543 577 660 747 908 939 974 993 1123 1252 1395 1428 1759 1818 2031 2949 3006 3050 3098", "poses_and_their_eV_above_it_on_the_structures_mesh": [["Ir to 4 Ir; C to 1 Ir (×5)", 0.0], ["Ir to 4 Ir; C to 1 Ir (×3); C to 2 Ir", 0.42], ["Ir to 5 Ir; C to 1 Ir (×5)", 0.45], ["Ir to 3 Ir; C to 1 Ir (×4)", 0.5]], "structure_Å": "Ir1 0.00 0.00 1.26; C2 -2.87 -0.23 2.22; H3 -2.54 -1.15 2.71; H4 -3.86 0.12 2.52; C5 -1.89 0.75 1.81; C6 -2.19 2.19 1.89; H7 -2.92 2.45 2.67; H8 -1.33 2.87 1.91; C9 1.97 -1.14 1.44; O10 2.44 -1.62 2.41; C11 0.02 -0.40 3.09; O12 0.02 -0.67 4.21; C13 1.00 1.80 1.41; O14 1.14 2.49 2.37; Ir(s) -0.33 0.13 -1.44; Ir(s) 1.56 1.92 -0.52; Ir(s) 2.11 -0.82 -0.45; Ir(s) -2.57 -0.37 0.10; Ir(s) -3.16 2.36 0.03"}, "doubts": ["Some of these results are doubtful; see the notes after them."], "notes_on_the_results": {"doubts": ["In DFT 1 of its 5 starts didn't stay whole, and the lowest of those became Ir(CH2CCH2)(CO)2* + CO*, so this minimum may be a high and short-lived one, whose energy is no guide to how strongly the face binds it."]}, "run_times": ["a search for a fragment's poses with the learned potential PET-MAD (134 atoms): 1,993 s on 16 vCPUs (Intel Xeon).", "relaxations with a learned potential, and not DFT (134 atoms): 49 s on one shared H100.", "rev-vdW-DF2 relaxation of a slab, 6 runs (120 to 134 atoms): 117 to 1,705 s each on 16 vCPUs (AMD EPYC, Intel Xeon).", "rev-vdW-DF2 single point on a slab, with a search for lower electronic states, 3 runs (120 to 134 atoms): 104 to 699 s each on 16 vCPUs (AMD EPYC, Intel Xeon).", "r²SCAN+rVV10 single point on a slab, with a search for lower electronic states, 2 runs (120 to 134 atoms): 311 to 463 s each on 16 vCPUs (AMD EPYC).", "optB88-vdW single point on a slab, with a search for lower electronic states, 2 runs (120 to 134 atoms): 102 to 120 s each on 16 vCPUs (AMD EPYC).", "RPBE single point on a slab, with a search for lower electronic states, 2 runs (120 to 134 atoms): 76 to 111 s each on 16 vCPUs (AMD EPYC, Intel Xeon).", "rev-vdW-DF2 force constants of an adsorbate by finite differences in the DFT code, 3 runs (134 atoms): 1,864 to 3,830 s each on 16 vCPUs (AMD EPYC, Intel Xeon)."]}